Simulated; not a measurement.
{"formula": "LiAlSiO4", "space_group": "R3", "property": "elastic stiffness", "method": {"name": "r²SCAN, from the stresses under strains of about 1% with the atoms relaxed, at 0 K", "program": "dft", "known_error": "In our tests of r²SCAN on semiconductors and insulators without moments, the bulk modulus was typically 6% from the measured one (167 crystals), and the shear modulus 4%, mostly too high (57)."}, "notes": ["The constants are the independent ones, in Voigt's notation, with x along a and y in the plane of a and b.", "The first three moduli are a polycrystal's, as Hill's means of Reuss's and Voigt's bounds, and they give the sound speeds and the Debye temperature. The hydrostatic bulk modulus is a single crystal's, in the limit of zero pressure. The minimum conductivity is Cahill's estimate of what vibrations alone would carry in the same solid fully disordered, at high temperature, and isn't the crystal's.", "An elastically stable crystal can still have unstable vibrations.", "The remaining notes are on the crystal's structure and ground state.", "The gap in r²SCAN is typically 20 to 30% too narrow, by our tests."], "values": {"bulk_modulus_GPa": 98.8, "shear_modulus_GPa": 50.7, "young_modulus_GPa": 130, "poisson_ratio": 0.28, "elastically_stable": true, "elastic_constants_GPa": {"C11": 163, "C12": 76.5, "C13": 47.6, "C33": 221, "C44": 46.2, "C14": 0.3, "C15": 1.4}, "density_g_per_cm3": 2.67, "hydrostatic_bulk_modulus_GPa": 98.6, "bulk_modulus_bounds_GPa": [98.6, 99.0], "shear_modulus_bounds_GPa": [49.2, 52.2], "universal_anisotropy_index": 0.31, "bulk_over_shear_modulus": 1.95, "young_moduli_along_x_y_z_GPa": [124, 124, 202], "linear_compressibilities_along_x_y_z_per_TPa": [3.58, 3.58, 2.98], "longitudinal_sound_speed_km_per_s": 7.9, "transverse_sound_speed_km_per_s": 4.36, "mean_sound_speed_km_per_s": 4.86, "debye_temperature_K": 646, "minimum_lattice_thermal_conductivity_W_per_m_K": 1.8}, "measured": ["Measured on LiAlSiO4 (low eucryptite, trigonal): density 2.67 g/cm³ (293 K)."], "structure": {"cell": {"a": 13.473, "c": 8.986}, "sites": [["Li", "9b", 0.0168, 0.2061, 0], ["Li", "9b", 0.1438, 0.6869, 0.164], ["Al", "9b", 0.0177, 0.2147, 0.3317], ["Al", "9b", 0.1362, 0.6783, 0.4983], ["Si", "9b", 0.0111, 0.2091, 0.6662], ["Si", "9b", 0.1365, 0.6829, 0.8327], ["O", "9b", 0.0107, 0.3417, 0.3321], ["O", "9b", 0.0116, 0.6745, 0.8329], ["O", "9b", 0.0673, 0.2009, 0.5085], ["O", "9b", 0.0865, 0.2098, 0.807], ["O", "9b", 0.1036, 0.216, 0.1848], ["O", "9b", 0.1996, 0.7335, 0.6727], ["O", "9b", 0.2138, 0.7623, 0.9708], ["O", "9b", 0.2156, 0.1173, 0.683]], "relaxed_in": "r²SCAN", "starting_structure": "a measured one from the Crystallography Open Database"}, "ground_state": {"method": "r²SCAN", "program": "dft", "energy_above_hull_meV_per_atom": 0, "magnetic_order": "none"}, "run_times": {"this_property": ["r²SCAN relaxation in a fixed cell for the elastic constants, 5 runs (42 atoms, 54 k-points): from 16 s (2 steps) to 66 s (4 steps) on 16 vCPUs (AMD EPYC), summing to 4.4 min."]}}